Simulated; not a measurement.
{"formula": "CuAlS2", "space_group": "I-42d", "property": "Bader charges", "method": {"name": "r²SCAN, with Bader's analysis of the density", "program": "our DFT code", "known_error": "In our tests on over 100 crystals, our DFT code's and VASP's mean charges of an element differed by 0.01 e in the median, and by about 0.3 e at most, in perchlorates, where our DFT code's match a calculation with all the electrons."}, "notes": ["A Bader charge is not an oxidation state: in a salt it's usually smaller, and in an alloy it also counts how the atoms share the space.", "Our own script averages the atoms' charges, and gives any maximum of the density on a bond between two like atoms of a non-metal or metalloid to those atoms.", "The remaining notes are on the crystal's structure and ground state.", "r²SCAN puts Cu's and Ag's filled d levels too high, so such a compound's gap is typically 0.6 to 1.1 eV too narrow, and can close."], "values": {"mean_charges_e": {"Cu": 0.53, "Al": 2.34, "S": -1.43}, "mean_basin_volumes_Å3": {"Cu": 13.8, "Al": 5.2, "S": 27.2}}, "structure": {"cell": {"a": 5.294, "c": 10.478}, "sites": [["Cu", "4a", 0, 0, 0], ["Al", "4b", 0, 0, 0.5], ["S", "8d", 0.2568, 0.25, 0.125]], "relaxed_in": "r²SCAN", "starting_structure": "a measured one from the Crystallography Open Database"}, "ground_state": {"method": "r²SCAN", "program": "our DFT code", "energy_above_hull_meV_per_atom": 0, "magnetic_order": "none"}, "run_times": {"this_property": ["Our DFT code, r²SCAN single point with Bader charges (8 atoms, 245 k-points): 11 s on 4 vCPUs (Intel Xeon)."]}}